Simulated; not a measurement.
{"formula": "AgCuCdGeSe4", "space_group": "I-4", "property": "point defect", "of": {"defect": "Nd on Cd's site"}, "method": {"name": "DD-RSH-CAM supercell at one k-point, with the atoms held where r²SCAN+rVV10 left them after a search in PBEsol, and corrected for its size, with the 4f electrons of Nd held in the core, as many as Nd³⁺ has", "program": "VASP 6.6.1, with our DFT code for the band gap and the permittivities, and pydefect 0.10.1 for the correction", "known_error": "This sort of defect wasn't checked systematically, but donors' levels deeper than 0.1 eV were 0.4 eV from measured ones on average, and anion vacancies' 0.2 eV; any level at which the 4f shell of Nd gains or loses an electron is missing, and so is any charge that needs one."}, "notes": ["Those differ slightly, which adds to the error of any difference between the runs, and can by itself fail a check.", "Charges from +1 to −1 were calculated, in a supercell of 48 atoms whose images lie 10.9 Å apart. There, at one mean-value k-point, away from Γ, VASP relaxed eleven defect structures with PBEsol, and then, with r²SCAN+rVV10, the best at each charge that the defect held. A relaxation stops, often at its first step in the second functional, once it is predicted to gain under 4 meV more in the first or 8 meV in the second, and that gain is counted. One that runs out of steps may have up to 50 meV left. The size correction (after Kumagai and Oba) uses a static permittivity of 11.8 to 12.9 by axis, from our DFT code's perturbation theory with r²SCAN. That functional gives this crystal a direct gap of only 0.16 eV, so the permittivity is a rough one, from a coarse k-mesh that avoids the points of high symmetry.", "The 4f electrons of Nd are held in the core, so any band edge, level or trapping that they would bring is left out.", "A shallow level's depth isn't the hybrid's own, since the model takes its mass and permittivity from the study in r²SCAN.", "The remaining notes are on the crystal's structure and ground state.", "r²SCAN+rVV10 puts Cu's and Ag's filled d levels too high, so such a compound's gap is typically 0.6 to 1.1 eV too narrow, and can close."], "caution": "Some of these results are doubtful; see the notes after them.", "values": {"host_band_gap_eV": 1.12, "stable_charges": [1, 0], "transition_levels": [{"charges": "+1/0", "above_valence_band_eV": 1.12, "below_conduction_band_eV": 0.0, "kind": "shallow donor"}]}, "structure": {"cell": {"a": 5.863, "c": 11.303}, "sites": [["Ag", "2a", 0, 0, 0], ["Cu", "2b", 0, 0, 0.5], ["Cd", "2c", 0, 0.5, 0.25], ["Ge", "2d", 0, 0.5, 0.75], ["Se", "8g", 0.2134, 0.2544, 0.6222]], "relaxed_in": "r²SCAN+rVV10", "starting_structure": "a calculated one from the Open Quantum Materials Database"}, "ground_state": {"method": "r²SCAN+rVV10", "program": "our DFT code", "energy_above_hull_meV_per_atom": 13, "magnetic_order": "none"}, "notes_on_the_results": {"notes": ["VASP then ran DD-RSH-CAM on three of the defect's structures and on the perfect cell, with the atoms held. Those are the states that were stable in r²SCAN or might become so, and the hybrid hasn't tested any other charge. The valence-band top is the perfect cell's highest level, moved by r²SCAN's step from its k-point to the true top, and the gap of 1.1 eV is DD-RSH-CAM's by our DFT code. DD-RSH-CAM's share of exact exchange falls from 100% at short range to 9% at long range, which is the inverse of the crystal's electronic permittivity, and is half way between at 0.4 Å. In our tests DD-RSH-CAM gives Cu₂O its measured gap, but makes those of CuCl, CuBr and CuI 0.5 to 0.8 eV too wide.", "As the Fermi level rises through the gap, the defect's charge goes from +1 to 0. (+1/0) is shallow: no deeper state of its electron was found, and a hydrogen-like model with a calculated band mass of 0.081 free-electron masses binds it by under 0.01 eV. No negative state was found to be stable in the gap (though the crossing (+1/−1) lies only 0.46 eV inside the conduction band).", "Counting from the valence-band top, the study from r²SCAN+rVV10's energies, in HSE06's gap of 0.8 eV, has (+1/0) shallow, under 0.01 eV from the conduction-band bottom by a hydrogen-like model.", "At a charge of +1, it has 4 Se at 2.85 Å, where Cd had 4 Se at 2.67 Å.", "With so narrow a gap in r²SCAN the bands are far from parabolic, so the band mass is rough, and so is a shallow level's depth. Only the nearest neighbours are listed, so longer bonds may be left out."]}, "run_times": {"this_property": ["Our DFT code, r²SCAN DFPT permittivity and Born charges with their ground state (8 atoms, 200 k-points, 8×8×8 k-mesh for the density and further k-points of its own for the field's response): 3.0 min on 16 vCPUs (AMD EPYC).", "Our DFT code, RPA@r²SCAN dielectric matrix at one q-point with its ground state (8 atoms, 4 k-points, 810 empty bands, 150 eV screening cutoff): 19 s on 16 vCPUs (AMD EPYC).", "Our DFT code, DD-RSH-CAM single point (8 atoms, 75 k-points): 71 s on 16 vCPUs (AMD EPYC).", "Our DFT code, DD-RSH-CAM's screened stand-in single point with band energies (8 atoms, 75 k-points, bands at 1 k-point): 78 s on 16 vCPUs (AMD EPYC).", "Our DFT code, r²SCAN single point, 2 runs (8 atoms): 11 s (4×4×4 k-mesh) and 22 s (200 k-points) on 4 vCPUs (AMD EPYC).", "Our DFT code, r²SCAN single point with band energies, 3 runs (8 atoms): from 16 s (128 k-points, bands at 3 k-points) to 35 s (128 k-points, bands at 97 k-points) on 4 vCPUs (AMD EPYC), summing to 67 s.", "Our DFT code, HSE06 single point with band energies, 2 runs (8 atoms, 75 k-points): 71 s (bands at 3 k-points) and 2.5 min (bands at 1 k-point) on 16 vCPUs.", "Our DFT code, HSE06 single point (8 atoms, 75 k-points): 42 s on 16 vCPUs (AMD EPYC).", "Our DFT code, r²SCAN DFPT permittivity and Born charges with their ground state (8 atoms, 4×4×4 k-mesh): 3.6 min on 16 vCPUs (AMD EPYC).", "Our DFT code, r²SCAN DFPT Γ-point phonons with their ground state (8 atoms, 4×4×4 k-mesh): 11 min on 16 vCPUs (AMD EPYC).", "pydefect, finite-size charge corrections, 12 runs: 2 to 3 s each on 4 vCPUs (AMD EPYC), summing to 32 s.", "Its runs, timed or not, include those on the perfect crystal, and the semilocal search for the defect's structures."]}}